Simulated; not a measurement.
{"formula": "SiO2", "space_group": "P4_12_12", "property": "refractive index and optical absorption", "method": {"name": "r²SCAN by independent particles, moved to HSE06's gap, without excitons, local fields, phonons or spin–orbit coupling", "program": "dft", "known_error": "In our tests on 54 crystals with direct gaps over 1.2 eV, it missed the refractive index measured below the gap by 3% on average, while Abbe numbers were about a quarter too high, and absorption near the edge was often only half the measured."}, "notes": ["The onsets share the error of HSE06's gap. In our tests on 19 crystals other than halides to which it gave over 6 eV, HSE06 missed the measured gap, mostly an edge of absorption, by 0.65 eV on average, and was usually too narrow.", "The remaining notes are on the crystal's structure and ground state.", "A real form can lie above another if it is made at high pressure or temperature. DFT can also misrank two forms, as r²SCAN puts rutile above anatase, and hcp Co above bcc.", "The gap in r²SCAN is typically 20 to 30% too narrow, by our tests."], "caution": "The crystal's structure or ground state is in some doubt; see the notes after the results.", "structure": {"cell": {"a": 4.984, "c": 6.926}, "sites": [["Si", "4a", 0.1982, 0.1982, 0], ["O", "8b", 0.1081, 0.7616, 0.4309]], "relaxed_in": "r²SCAN", "starting_structure": "a measured one from the Crystallography Open Database"}, "values": {"refractive_index_at_long_wavelengths": 1.47, "electronic_permittivity": 2.16, "refractive_index_at_589_nm": 1.48, "refractive_index_at_589_nm_by_polarisation": {"across c": 1.47, "along c": 1.48}, "birefringence_at_long_wavelengths": 0.006, "birefringence_at_589_nm": 0.006, "abbe_number": 91, "onset_of_direct_absorption_at_1_per_μm_eV": 9.15, "onset_above_band_gap_eV": 1.65, "onset_of_direct_absorption_at_10_per_μm_eV": 9.55, "direct_absorption_at_589_nm_per_μm": 0, "efficiency_of_an_ideal_solar_cell_0.5_μm_thick_by_direct_absorption_percent": 0.0}, "measured": ["The measured electronic permittivity is 2.2, along c (quoted by Donadio et al., arXiv:cond-mat/0308077, 2003).", "The measured electronic permittivity is 2.21, in the basal plane (quoted by Donadio et al., arXiv:cond-mat/0308077, 2003).", "The measured refractive index is 1.484, for light polarised along c (Swanson and Tatge, 1953).", "The measured refractive index is 1.486, for light polarised in the basal plane (Swanson and Tatge, 1953).", "An index that is measured with visible or near-infrared light lies above its long-wavelength limit, and the more so the nearer the light is to the gap.", "Measured: electronic permittivity 2.211 (in the basal plane).", "Measured: refractive index 1.49 (cristobalite, at 589 nm, mean index).", "Measured: refractive index 1.487 (low-temperature cristobalite (tetragonal), at 589 nm, in the basal plane).", "Measured: refractive index 1.513 (keatite, at 589 nm, along c).", "Measured: refractive index 1.487 (low-cristobalite, at 589 nm, 298 K, synthetic, mean index, white light, immersion).", "Measured: refractive index 1.486 (powder, at 589 nm, in the basal plane, grain immersion in white light).", "Measured: refractive index 1.484 (low-temperature cristobalite (tetragonal), at 589 nm, along c).", "Measured: refractive index 1.487 (at 589 nm, in the basal plane).", "Measured: size of the birefringence 0.003 (α-cristobalite, single crystal, average value for the natural mineral)."], "ground_state": {"method": "r²SCAN", "program": "dft", "energy_above_hull_meV_per_atom": 7, "magnetic_order": "none"}, "notes_on_the_results": {"notes": ["Every transition is moved up by 1.16 eV, which makes the least direct gap 7.51 eV, as in HSE06. That is also its band gap.", "The transition across r²SCAN's least direct gap, at Γ, is forbidden or nearly so: its Kane energy 2|p|²/m is under 0.01 eV. The first transition at that point whose mean Kane energy is 1 eV or more lies 1.78 eV higher.", "Direct absorption that is under 1 per μm, but can still matter in a thick piece, begins at the least direct gap of 7.51 eV.", "Some polarisation reaches 1 per μm at 9.08 eV, and at 9.20 eV all of them do, a spread of 0.13 eV. By axis, it is first reached at 9.20 eV across c and 9.08 eV along c.", "Up to 15 eV, the mean ε₂, smoothed, has peaks of 3.0 at 12.5 eV and 2.5 at 13.7 eV.", "The remaining notes are on the crystal's structure and ground state.", "The crystal lies 7 meV per atom above another structure of this formula, a measured one (COD 9005017) in space group P3_221."]}, "run_times": {"this_property": ["HSE06 single point (12 atoms, 32 k-points): 9 s on 16 vCPUs (AMD EPYC).", "r²SCAN single point with independent-particle optics, 2 runs (12 atoms, 96 k-points): 8 s (1 k-point for the optics, 26 empty bands) and 76 s (40 empty bands) on 4 vCPUs (AMD EPYC).", "Together these used 8.0 vCPU-minutes."]}}